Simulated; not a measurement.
{"formula": "Sc3TaCo4", "space_group": "Pmmm", "property": "relaxed structure and formation energy", "method": {"name": "r²SCAN", "program": "dft", "known_error": "On magnetic metals in our tests, it missed measured formation enthalpies by 0.08 eV per atom and volumes by 2% on average. Its competing phases and elements may have used any of our builds. Put on one zero, their energies agreed within 0.13 meV per atom in nine of ten, but about one magnetic run in fifty ended in another state."}, "notes": ["A learned potential took the relaxation's first steps, and DFT finished it. No distortion of lower symmetry was looked for, except any that an order of spins or orbitals brings, so the crystal may be unstable against one.", "The values with spin–orbit coupling rest on a further run, with no atom moved and the spins started along c. All the others leave it out.", "The hull is built from a list of measured and predicted phases of these elements, in the same method. Most of those were relaxed by a learned potential and then loosely by DFT, which in a few left the potential's cell as it was.", "In our tests the cohesive energies of 22 transition metals missed by 0.4 eV per atom on average, and a compound carries its elements' errors in proportion.", "The states at the Fermi level are averaged over about 0.1 eV.", "A label such as Sc1 counts that element's sites, in the structure's order.", "The formation energy is relative to hcp Sc (ferromagnetic in r²SCAN, unlike the real metal; the moments lower that metal by about 40 meV per Sc atom), bcc Ta and ferromagnetic fcc Co (lower in r²SCAN than its usual form).", "r²SCAN puts the magnetic metals Cr, Fe and Co too low in energy beside many of their compounds, so one that has been made can seem unstable, most of all where that element is among its competing phases. In our tests, the formation energies of CoSb, Co₂P, Zr₂Co, HfCo₂, FeGe, FeSi and Cr₃Si lay about 0.1 to 0.2 eV per atom above measured ones, but those of Pt's alloys with Cr or Fe (CrPt₃, FePt, FePt₃ and Fe₃Pt) lay about as far below.", "r²SCAN can give a metal moments that are too large, or that the real one lacks, and can choose the wrong order."], "values": {"formation_energy_eV_per_atom": -0.3, "energy_above_hull_meV_per_atom": 5, "cohesive_energy_eV_per_atom": 5.17, "band_gap_eV": 0.0, "states_at_fermi_level_per_eV_per_atom": 0.32, "unenhanced_sommerfeld_coefficient_mJ_per_K2_per_mol_of_atoms": 0.76, "density_g_per_cm3": 7.53, "volume_Å3_per_atom": 15.2, "magnetic_order": "ferromagnetic", "kind_of_order_is_decided_in_this_method": true, "net_moment_μB_per_formula_unit": 2.26, "formation_energy_with_spin_orbit_eV_per_atom": -0.303, "band_gap_with_spin_orbit_eV": 0.0, "states_at_fermi_level_with_spin_orbit_per_eV_per_atom": 0.32, "dimensions_of_bonding": 3, "is_polar": false, "nearest_neighbours_Å": {"Ta–Co": 2.57, "Sc–Co": 2.69}, "neighbours": {"Sc1": "8 Co (4 at 2.70 and 4 at 2.84 Å) and 6 Sc (2 at 3.10 and 4 at 3.12 Å)", "Sc2": "8 Co (2 at 2.69, 4 at 2.71 and 2 at 2.72 Å), 4 Sc (2 at 3.10 and 2 at 3.12 Å) and 2 Ta at 3.14 Å", "Ta": "8 Co (4 at 2.57 and 4 at 2.70 Å), 2 Ta at 3.10 Å and 4 Sc at 3.14 Å", "Co1": "8 Sc (4 at 2.69 and 4 at 2.70 Å) and 2 Co at 3.10 Å", "Co2": "4 Ta at 2.70 Å, 4 Sc at 2.72 Å and 6 Co (4 at 3.02 and 2 at 3.10 Å)", "Co3": "2 Ta at 2.57 Å, 6 Sc (4 at 2.71 and 2 at 2.84 Å) and 4 Co (2 at 3.02 and 2 at 3.10 Å)"}, "lowest_mixture_of_other_formulas": [{"formula": "Sc2TaCo3", "space_group": "Cmmm", "share_of_atoms": 0.5, "formation_energy_eV_per_atom": -0.3, "structure_is_from": "Alexandria"}, {"formula": "Sc5TaCo6", "space_group": "Immm", "share_of_atoms": 0.5, "formation_energy_eV_per_atom": -0.309, "structure_is_from": "Alexandria"}], "energy_above_that_mixture_meV_per_atom": 5}, "structure": {"cell": {"a": 3.104, "b": 4.417, "c": 8.872}, "sites": [["Sc", "1a", 0, 0, 0], ["Sc", "2r", 0, 0.5, 0.2482], ["Ta", "1c", 0, 0, 0.5], ["Co", "1f", 0.5, 0.5, 0], ["Co", "1h", 0.5, 0.5, 0.5], ["Co", "2s", 0.5, 0, 0.2685]], "relaxed_in": "r²SCAN", "before_relaxation": {"source": "a guess, made by putting other elements into another crystal's structure, and relaxing or resizing it with learned potentials", "space_group": "Pmmm", "cell": {"a": 3.102, "b": 4.425, "c": 8.834}, "sites": [["Sc", "1a", 0, 0, 0], ["Sc", "2r", 0, 0.5, 0.2484], ["Ta", "1c", 0, 0, 0.5], ["Co", "1f", 0.5, 0.5, 0], ["Co", "1h", 0.5, 0.5, 0.5], ["Co", "2s", 0.5, 0, 0.2652]]}}, "notes_on_the_results": {"notes": ["Another structure of this formula, one from Alexandria in space group P4/mmm, lies 7 meV per atom above the crystal.", "The relaxed crystal is itself among the listed phases, one built by analogy with a form of Sc₃HfCo₄."]}, "run_times": {"relaxation_and_ground_state": ["The learned potential PET-OMat, first guess at the structure, which DFT may not use (8 atoms): 11 s on 4 vCPUs (Intel Xeon).", "r²SCAN single point, 3 runs (8 atoms, spin-polarised): from 12 s (80 k-points) to 4.9 min (252 k-points, light settings) on 4 vCPUs (AMD EPYC), summing to 5.8 min.", "r²SCAN single point (16 atoms, 144 k-points, spin-polarised, light settings): 62 s on 16 vCPUs (AMD EPYC).", "r²SCAN relaxation, 4 runs (spin-polarised): from 16 s (8 atoms, 288 k-points, 6 steps) to 50 s (16 atoms, 378 k-points, 4 steps) on 16 vCPUs (AMD EPYC), summing to 2.0 min.", "r²SCAN single point, 8 runs (8 atoms, light settings): from 5 s (252 k-points) to 29 s (252 k-points, spin-polarised) on 4 vCPUs (AMD EPYC), summing to 2.0 min.", "r²SCAN single point, 17 runs (spin-polarised): from 8 s (16 atoms, 126 k-points, light settings) to 34 s (16 atoms, 128 k-points, light settings) on 16 vCPUs (AMD EPYC), summing to 5.3 min.", "r²SCAN single point with band energies (8 atoms, 704 k-points, bands at 318 k-points, spin-polarised): 24 s on 16 vCPUs (AMD EPYC).", "r²SCAN single point with density of states (8 atoms, 216 k-points, 1,728-point k-mesh for the density of states, spin-polarised): 16 s on 16 vCPUs (AMD EPYC).", "r²SCAN+SOC single point with density of states (8 atoms, 216 k-points, 1,728-point k-mesh for the density of states): 33 s on 16 vCPUs (AMD EPYC).", "Together these used 3.1 vCPU-hours."]}}